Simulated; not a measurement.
{"formula": "C7H4Cu2N6", "space_group": "P2_12_12_1", "property": "spin–orbit splittings at the band edges", "method": {"name": "r²SCAN with spin–orbit coupling", "program": "dft", "known_error": "In our tests on 11 semiconductors with no atom heavier than tellurium, r²SCAN's split-off energies were typically 5% under the measured ones (in Carrier and Wei, arXiv:cond-mat/0403409), while its gaps are usually too narrow, and its spin splittings have had only one test against measurement (Sakano et al., arXiv:1205.3005)."}, "notes": ["The bands, and so the gap, were made self-consistent with spin–orbit coupling, with no atom moved.", "Coordinates of k are in the reciprocal axes of the conventional cell.", "The remaining notes are on the crystal's structure and ground state.", "The gap in r²SCAN+rVV10 is typically 20 to 30% too narrow, by our tests."], "caution": "The crystal's structure or ground state is in some doubt; see the notes after the results.", "values": {"r²SCAN_gap_without_the_coupling_eV": 1.78, "r²SCAN_gap_with_the_coupling_eV": 1.76, "valence_top_at": "zone-boundary point k = (0.5, 0, 0)", "conduction_bottom_at": "zone-boundary point k = (0, 0.5, 0.5)", "valence_spin_splitting_meV": 0, "valence_spin_splitting_coefficient_α_eV_Å": "under 0.05", "conduction_spin_splitting_meV": 0}, "structure": {"cell": {"a": 4.383, "b": 10.853, "c": 16.941}, "sites": [["Cu", "4a", 0.0308, 0.1314, 0.4648], ["Cu", "4a", 0.0381, 0.6953, 0.6793], ["C", "4a", 0.0493, 0.4829, 0.2854], ["C", "4a", 0.0494, 0.1398, 0.0922], ["C", "4a", 0.0784, 0.6388, 0.8604], ["C", "4a", 0.1473, 0.0816, 0.2203], ["C", "4a", 0.1493, 0.5425, 0.4186], ["C", "4a", 0.1438, 0.0778, 0.882], ["C", "4a", 0.2053, 0.4619, 0.3556], ["N", "4a", 0.0208, 0.2039, 0.7023], ["N", "4a", 0.0626, 0.1787, 0.5742], ["N", "4a", 0.1962, 0.1608, 0.1608], ["N", "4a", 0.2241, 0.2837, 0.6752], ["N", "4a", 0.2318, 1.0014, 0.416], ["N", "4a", 0.2504, 0.2691, 0.5987], ["H", "4a", 0.0771, 0.4236, 0.2343], ["H", "4a", 0.0952, 0.204, 0.0447], ["H", "4a", 0.2393, 0.4686, 0.9754], ["H", "4a", 0.2307, 0.9018, 0.7746]], "relaxed_in": "r²SCAN+rVV10", "starting_structure": "a measured one from the Crystallography Open Database"}, "ground_state": {"method": "r²SCAN+rVV10", "program": "dft", "energy_above_hull_meV_per_atom": 278, "magnetic_order": "none"}, "notes_on_the_results": {"notes": ["Without the coupling, neither edge is a threefold level that lies clear of the other bands, so no split-off energy is given.", "Spins at the valence edge: the band's two branches lie within 1 meV of each other. Near the zone-boundary point k = (0.5, 0, 0) they have no splitting that is linear in k, or one with a coefficient under 0.05 eV Å. The fit gives about 0.015, which is too small to be resolved here.", "Spins at the conduction edge: the band's two branches lie within 1 meV of each other. At the zone-boundary point k = (0, 0.5, 0.5) the level is fourfold, or nearly, so no one linear coefficient describes it.", "The remaining notes are on the crystal's structure and ground state.", "Its volume ends 5% smaller than in the measured structure from which it began."]}, "run_times": {"this_property": ["r²SCAN single point, 2 runs (76 atoms): 19 s (16 k-points) and 45 s (60 k-points) on 16 vCPUs (Intel Xeon).", "r²SCAN single point with band energies, 3 runs (76 atoms, 16 k-points): from 34 s (bands at 46 k-points) to 64 s (bands at 38 k-points) on 16 vCPUs, summing to 2.4 min.", "r²SCAN+SOC single point with band energies (76 atoms, 16 k-points, with a search for the band edges over many further k-points): 9.1 min on 16 vCPUs (Intel Xeon).", "Together these used 3.3 vCPU-hours."]}}